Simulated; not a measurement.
{"formula": "Zn3ScAlO6", "space_group": "R3m", "property": "piezoelectric response", "method": {"name": "r²SCAN, from the Berry phases and stresses of strained cells, the Born charges and the vibrations at Γ, at 0 K", "program": "dft", "known_error": "In our tests of r²SCAN on three crystals like wurtzite, d₃₃ was 2 to 20% from the measured one, and a soft crystal's coefficients, or those whose electrons' and atoms' parts largely cancel, can be much further off."}, "notes": ["The coefficients are the independent ones of one domain, in Voigt's notation, with x along a and y in the plane of a and b. e is for a held strain, and d for a free crystal. Both change sign in the inverted crystal.", "The remaining notes are on the crystal's structure and ground state.", "The gap in r²SCAN is typically 20 to 30% too narrow, by our tests."], "structure": {"cell": {"a": 3.216, "c": 41.128}, "sites": [["Zn", "3a", 0, 0, 0], ["Zn", "3a", 0, 0, 0.1242], ["Zn", "3a", 0, 0, 0.5213], ["Sc", "3a", 0, 0, 0.2607], ["Al", "3a", 0, 0, 0.3954], ["O", "3a", 0, 0, 0.0621], ["O", "3a", 0, 0, 0.172], ["O", "3a", 0, 0, 0.3495], ["O", "3a", 0, 0, 0.4413], ["O", "3a", 0, 0, 0.5689], ["O", "3a", 0, 0, 0.9525]], "relaxed_in": "r²SCAN", "starting_structure": "a calculated one, made by putting other elements into a structure from the Materials Project or the Crystallography Open Database and relaxing it with the learned potential PET-OMat"}, "values": {"largest_longitudinal_e_C_per_m2": 0.29, "largest_longitudinal_d_pC_per_N": 1.9, "largest_shear_d_pC_per_N": 3.5, "size_of_hydrostatic_d_pC_per_N": 0.0, "largest_longitudinal_g_mV_m_per_N": 18.6, "largest_thickness_coupling_k2_percent": 0.3, "largest_shear_thickness_coupling_k2_percent": 0.7, "largest_clamped_film_e31f_C_per_m2": 0.28, "largest_harvesting_figure_GPa": 0.77, "e_C_per_m2": {"e15": -0.14, "e22": 0.11, "e31": -0.13, "e33": 0.29}, "d_pC_per_N": {"d15": -3.0, "d22": 0.9, "d31": -0.8, "d33": 1.7}, "elastic_constants_GPa": {"C11": 262, "C12": 136, "C13": 121, "C33": 299, "C44": 48.3, "C14": -3.6}}, "ground_state": {"method": "r²SCAN", "program": "dft", "energy_above_hull_meV_per_atom": 38, "magnetic_order": "none"}, "notes_on_the_results": {"notes": ["The longitudinal e is largest in size along c, at +0.29 C/m². Of that, −0.13 comes from the electrons with the atoms held, and +0.42 from the atoms' shifts, to which the vibration at 450 cm⁻¹ (63% O and 26% Al, by kinetic energy) gives +0.45.", "A plate's most nearly longitudinal thickness vibration has a coupling k² of up to 0.3%, with the plate's normal along c. Along it, the static permittivity with the cell held is 10.5, and the stiffness against stretching is 299 GPa. A shear thickness vibration's k² is up to 0.7%, with the normal along (x, y, z) = (0.00, −0.54, 0.84). Its motion is along (x, y, z) = (0.00, 0.90, 0.44), with an e of 0.21 C/m² in size and a stiffness at zero field of 70.7 GPa. The static permittivity along that normal is 10.8.", "In a film that its substrate holds in the plane, the transverse coefficient e₃₁,f, which is the charge on its faces for a stretch in the plane, is up to 0.28 C/m² in size, with the film's normal along (x, y, z) = (0.65, 0.65, 0.40). With that normal, e₃₁,f is +0.28 C/m² for a stretch along (x, y, z) = (−0.18, −0.38, 0.91), against +0.11 for one across that. Of the +0.28, −0.12 comes from the electrons with the atoms held, and +0.40 from the atoms' shifts. The harvesting figure e₃₁,f²/ε is up to 0.77 GPa, with the normal along (x, y, z) = (0.65, 0.65, 0.41), where the film's relative permittivity is 11.5.", "In size, the largest longitudinal d is 1.9 pC/N, along (x, y, z) = (0.00, −0.91, 0.41). The largest voltage coefficient g of a plate with electrodes on its faces, which is d over the free crystal's permittivity, both along its normal, is 18.6 mV m/N, along (x, y, z) = (0.00, −0.91, 0.42). The largest shear coefficient of any cut is 3.5 pC/N in size, with the field along a, and the shear in a plane that contains the field. The hydrostatic coefficient, which is the polarisation that an equal pressure on all sides gives, is 0.0 pC/N in size. For a field along the polar axis, in whichever sense gives the larger result, the least of the three principal strain coefficients is −0.8 pC/N. That is no further from zero than its error of 0.8 pC/N, so its sign isn't settled."]}, "run_times": {"this_property": ["r²SCAN DFPT Γ-point phonons, permittivity and Born charges with their ground state (11 atoms, 169 k-points, further k-points of its own for the field's response): 50 s on 16 vCPUs (Intel Xeon).", "r²SCAN single point with Berry-phase polarisation (11 atoms, 8×8×8 k-mesh): 26 s on 4 vCPUs (Intel Xeon).", "r²SCAN single point with Berry-phase polarisation, 4 runs (11 atoms, 8×8×8 k-mesh): 9 to 20 s each on 16 vCPUs, summing to 67 s.", "Together these used 33 vCPU-minutes."]}}